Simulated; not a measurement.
{"formula": "ErVO4", "space_group": "I4_1/amd", "property": "relaxed structure and ground state", "method": {"name": "r²SCAN", "program": "VASP 6.6.1", "in_general": "The crystal is relaxed with density functional theory in VASP, a plane-wave PAW code, using r²SCAN, a meta-GGA functional, with spin. DFT starts from a learned potential's guess (PET-MAD or PET-OMat) where that lies near the starting structure, and from the starting structure too where the guess goes far. A few collinear magnetic orders are tried wherever a moment survives, and the relaxation keeps the starting symmetry unless such an order lowers it. All this is at 0 K, for perfectly ordered crystals, without zero-point energy, spin–orbit coupling, a Hubbard U or long-range dispersion forces. VASP gives the energies, forces and stresses, and our own optimiser moves the atoms and the cell, with the stress corrected for the finite cutoff.", "caveats": ["Holding 4f in the core leaves false steps in formation energy. Beyond La's own error against measurement, our sesquioxides in plain r²SCAN are bound too weakly by 0.4 eV for each Pr, 0.2 for Nd and 0.1 for Sm, Gd or Lu, and too strongly by 0.1 for Tb to Er and 0.25 for Tm.", "The steps are smaller in halides and alloys. The energy above competing phases mostly cancels these steps. A frozen 4f shell overstates the lanthanides' contraction. In our r²SCAN tests against measured cells, insulators' volumes were typically 2% too large with Pr or Nd and 1 to 2% too small with Dy to Tm, against 0.5% too large with Y, La or Lu.", "Our PAW files hold the 4f electrons of Er in the core, as those of a trivalent ion, so its 4f moments and levels are left out unless a method treats that shell by name."]}, "notes": ["Er is calculated as trivalent, with its 4f electrons held in the core, so their moment and levels are left out.", "Holding 4f in the core leaves false steps in formation energy. Beyond La's own error against measurement, our sesquioxides in plain r²SCAN are bound too weakly by 0.4 eV for each Pr, 0.2 for Nd and 0.1 for Sm, Gd or Lu, and too strongly by 0.1 for Tb to Er and 0.25 for Tm. The steps are smaller in halides and alloys. The energy above competing phases mostly cancels these steps. A frozen 4f shell overstates the lanthanides' contraction. In our r²SCAN tests against measured cells, insulators' volumes were typically 2% too large with Pr or Nd and 1 to 2% too small with Dy to Tm, against 0.5% too large with Y, La or Lu."], "structure": {"origin_choice": 2, "cell": {"a": 7.059, "c": 6.238}, "sites": [["Er", "4a", 0, 0.75, 0.125], ["V", "4b", 0, 0.25, 0.375], ["O", "16h", 0, 0.0644, 0.1999]], "relaxed_in": "r²SCAN", "starting_structure": "a measured one from the Crystallography Open Database", "before_relaxation": {"space_group": "I4_1/amd", "origin_choice": 2, "cell": {"a": 7.098, "c": 6.272}, "sites": [["Er", "4a", 0, 0.75, 0.125], ["V", "4b", 0, 0.25, 0.375], ["O", "16h", 0, 0.063, 0.2]]}}, "values": {"volume_Å3_per_atom": 12.95, "density_g_per_cm3": 6.03, "band_gap_eV": 3.32, "least_direct_gap_eV": 3.32, "magnetic_order_without_4f_moments": "none"}, "measured": ["Measured at an unlisted temperature: a = 7.098 Å and c = 6.272 Å (Baglio and Sovers, Journal of Solid State Chemistry 3, 458, 1971; COD 1527109). The relaxed volume is 1.6% smaller. In the measured cell, the relaxed fractional coordinates put every atom within 0.01 Å of its measured place."], "notes_on_the_results": {"notes": ["Relaxed ErVO₄: space group I4_1/amd, 12 atoms in the primitive cell, 12.95 Å³ per atom, 6.03 g/cm³", "Neighbours: Er has 8 O (4 at 2.27 and 4 at 2.41 Å) [distorted ErO₈ triangular dodecahedron]. V has 4 O at 1.71 Å [VO₄ tetrahedron, angles 100 to 114°]. O has 1 V at 1.71 Å and 2 Er at 2.27 and 2.41 Å. The shortest Er–V distance is 3.12 Å, Er–Er 3.86 Å and V–V 3.86 Å.", "Formation energy: −3.321 eV per atom, from hcp Er (space group P6_3/mmc; taken without spin, though weak 5d moments would lower it by about 20 meV per atom), bcc V (space group Im-3m) and O₂ molecules.", "Magnetism: no moments survive from a start with parallel spins. Er's 4f moment is left out, since its 4f electrons are held in the core.", "Band gap (r²SCAN): 3.32 eV, direct, at Γ."]}, "run_times": {"this_calculation": ["The learned potential PET-OMat, first guess at the structure, which DFT may not use (12 atoms): 9 s on 4 vCPUs (AMD EPYC).", "VASP, r²SCAN single point, 2 runs (12 atoms): 1.9 min (3×3×3 k-mesh, spin-polarised, light settings) and 2.0 min (5×5×5 k-mesh) on 4 vCPUs (AMD EPYC).", "The learned potential PET-OMat, finite-difference Hessian to precondition DFT's relaxation (12 atoms): 6 s on 4 vCPUs (AMD EPYC).", "VASP, r²SCAN relaxation (12 atoms, 3×3×3 k-mesh, 2 steps): 2.1 min on 4 vCPUs (AMD EPYC).", "VASP, r²SCAN single point with band energies (12 atoms, 4×4×4 k-mesh, bands at 79 k-points): 7.3 min on 4 vCPUs (AMD EPYC).", "Together these used 54 vCPU-minutes."]}}